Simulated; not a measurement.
{"formula": "Ba2AgSi3", "space_group": "Fddd", "property": "effective masses", "method": {"name": "r²SCAN without spin–orbit coupling or phonons, as the bare bands' conductivity masses, averaged over each edge's carriers at 300 K", "program": "The DFT code and BoltzTraP2 26.3.1", "known_error": "Our tests don't cover masses that fail their checks, or that are from a gap under 0.1 eV."}, "notes": ["Carrier masses, by BoltzTraP2 on the DFT code's bands in r²SCAN without spin–orbit coupling, whose gap is 0.09 eV. They are averaged over the carriers in all of a band edge's valleys at 300 K, with one relaxation time. Below, k is in the reciprocal axes of the conventional cell. The figures in these notes are only a guide, and aren't given as values.", "The remaining notes are on the crystal's structure and ground state.", "In an intermetallic compound, boride, carbide or silicide of a transition metal, the gap in r²SCAN can be too wide as well as too narrow."], "caution": "Some of these results are doubtful; see the notes after them.", "structure": {"origin_choice": 2, "cell": {"a": 8.615, "b": 14.934, "c": 19.893}, "sites": [["Ba", "16g", 0.125, 0.125, 0.0006], ["Ba", "16g", 0.125, 0.125, 0.5004], ["Ag", "16f", 0.125, 0.292, 0.125], ["Si", "16f", 0.125, 0.4653, 0.125], ["Si", "32h", 0.114, 0.2953, 0.878]], "relaxed_in": "r²SCAN", "starting_structure": "a measured one from the Crystallography Open Database"}, "values": {"electron_mass_mₑ": null, "hole_mass_mₑ": null}, "ground_state": {"method": "r²SCAN", "program": "dft", "energy_above_hull_meV_per_atom": 0, "magnetic_order": "none"}, "notes_on_the_results": {"notes": ["Electrons, whose edge lies at Γ: 0.61 mₑ along b, 1.03 along a and 1.25 along c, with a harmonic mean of 0.88. Their density-of-states mass, with all bands and valleys, is 0.96 mₑ. At the edge's own wavevector, the next band lies 0.12 eV higher. Among the states within 0.1 eV of the edge, that vertical distance falls to zero.", "Holes, whose edge lies at a point near k = (0.27, 0, 0.43): 0.88 mₑ along c, 1.35 along a and 1.43 along b, with a harmonic mean of 1.17. Their density-of-states mass, with all bands and valleys, is 2.95 mₑ. At the edge's own wavevector, the next band lies 0.40 eV lower. Among the states within 0.1 eV of the edge, that vertical distance falls to about 0.05 eV.", "With a gap under 0.1 eV the masses are unsure, since a slight error in the levels could close it, or change a light mass greatly.", "The remaining notes are on the crystal's structure and ground state.", "Learned potentials relaxed some other structures of this formula and put them higher, and DFT didn't calculate them, so one may still be lower."]}, "run_times": {"this_property": ["r²SCAN single point with band energies, 6 runs (24 atoms, 45 k-points): from 14 s (bands at 27 k-points) to 49 s (bands at 320 k-points) on 16 vCPUs (AMD EPYC), summing to 3.4 min.", "r²SCAN single point with band energies (24 atoms, 45 k-points, bands at 1 k-point): 16 s on 4 vCPUs (AMD EPYC).", "BoltzTraP2, band interpolation and Boltzmann transport (24 atoms, 10 bands, 454 irreducible k-points): 36 s on 4 vCPUs (Intel Xeon).", "Together these used 58 vCPU-minutes."]}}